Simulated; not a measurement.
{"formula": "BaTiO3", "space_group": "P4mm", "property": "surface energy and band edges", "of": {"face": "(2 1 0)", "termination": "half a plane of BaO, with TiO2 at 0.89 Å beneath it as cut"}, "method": {"name": "r²SCAN on a slab, with HSE06 for the band edges that are marked so", "program": "dft", "known_error": "In our tests on ten faces, ionisation energies were on average 0.4 eV off in HSE06 and 0.8 in r²SCAN, and up to 1.1 and 1.7 too low (MgO), and seven faces' affinities 0.3 and 0.4 eV off on average, and up to 0.9 and 1.2; the surface energy is untested."}, "notes": ["The cut leaves half of one plane on each side, and a face that ends in a whole plane can have very different values.", "The cut breaks 27.4 Ba–O (2.79 to 2.92 Å) and 8.2 Ti–O (1.99 Å) bonds per nm², for the two new faces together.", "The slab is bare and stoichiometric. A learned potential (PET-OMat) chose its cut and starting positions, from which r²SCAN relaxed it, with its middle held. A reconstruction may have been missed.", "The remaining notes are on the crystal's structure and ground state.", "The gap in r²SCAN is typically 20 to 30% too narrow, by our tests."], "caution": "Some of these results are doubtful; see the notes after them.", "values": {"surface_energy_J_per_m2": 1.02, "ionisation_energy_eV": 5.18, "electron_affinity_eV": 2.95, "ionisation_energy_hse06_eV": 5.89, "electron_affinity_hse06_eV": 2.58, "gap_at_face_eV": 2.23, "tensile_surface_stress_averaged_over_directions_N_per_m": -0.5, "outer_atoms_move_out_from_slab_middle_A": {"Ba": -0.03, "O": 0.01}}, "measured": ["Measured on BaTiO3 (P4mm): electron affinity 3.82 eV."], "structure": {"cell": {"a": 3.972, "c": 4.113}, "sites": [["Ba", "1a", 0, 0, 0], ["Ti", "1b", 0.5, 0.5, 0.4819], ["O", "1b", 0.5, 0.5, 0.0391], ["O", "2c", 0.5, 0, 0.5221]], "relaxed_in": "r²SCAN", "starting_structure": "a measured one from the Crystallography Open Database", "slab": {"atoms": 90, "thickness_A": 16.0, "surface_cell": {"a": 8.23, "b": 8.88, "gamma": 90.0}}}, "ground_state": {"method": "r²SCAN", "program": "dft", "energy_above_hull_meV_per_atom": 0, "magnetic_order": "none"}, "notes_on_the_results": {"notes": ["Relaxing moves O atoms by up to 1.6 Å, so the values are of a face that has rearranged, and may no longer end as it was cut.", "The surface stress isn't converged with thickness: a thinner slab gives -0.2 N/m."]}, "run_times": {"this_property": ["The learned potential PET-OMat, first guess at the structure, which DFT may not use (5 atoms): 11 s on 4 vCPUs (Intel Xeon).", "The learned potential PET-OMat, screening and relaxations of candidate slabs, 3 runs (at most 128 atoms): from 45 s (1 face) to 4.3 min (12 faces) on 16 vCPUs (AMD EPYC), summing to 6.2 min.", "r²SCAN relaxation in a fixed cell, 8 runs (cell with vacuum): from 26 s (20 atoms, 20 k-points, 7 steps) to 12 min (90 atoms, 4 k-points, 13 steps) on 16 vCPUs, summing to 27 min.", "r²SCAN single point, 9 runs (cell with vacuum): from 13 s (30 atoms, 30 k-points) to 2.0 min (60 atoms, 9 k-points) on 16 vCPUs, summing to 7.3 min.", "r²SCAN single point, 8 runs: from 5 s (5 atoms, 210 k-points) to 1.7 min (60 atoms, 6 k-points, cell with vacuum) on 4 vCPUs (AMD EPYC), summing to 4.1 min.", "r²SCAN single point with band energies, 4 runs (cell with vacuum): from 65 s (30 atoms, 30 k-points, bands at 39 k-points) to 7.6 min (90 atoms, 9 k-points, bands at 16 k-points) on 16 vCPUs, summing to 18 min.", "r²SCAN single point with band energies, 2 runs (5 atoms, bands at 1 k-point): 2 s (128 k-points) and 2 s (108 k-points) on 4 vCPUs (AMD EPYC).", "HSE06 single point, 5 runs: from 6 s (5 atoms, 128 k-points) to 55 min (60 atoms, 4 k-points, cell with vacuum) on 16 vCPUs, summing to 89 min.", "Together these used 40 vCPU-hours.", "These runs were for 4 cuts of its faces together."]}}